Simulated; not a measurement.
{"formula": "Y3FePd12", "space_group": "P4/mmm", "property": "electric field gradients and quadrupole couplings", "method": {"name": "r²SCAN", "program": "our DFT code", "known_error": "In our tests on 74 crystals, none a known magnet or with a U, 83 quadrupole couplings lay typically 10% from the measured ones, but small ones can be far off, and in four salts with nearly degenerate d orbitals Fe's Mössbauer splittings were mostly 1.6 to 3 times too large."}, "notes": ["The gradients are for atoms at rest. Vzz is the tensor's principal value of largest size. A coupling is the size of eQVzz/h, for the isotope's tabulated quadrupole moment Q (Stone, IAEA, INDC(NDS)-0833, 2021). A site's number counts its element's sites in the structure's order.", "The gradients are those of the magnetic state, whose order, uneven filling of the orbitals or slight distortion can give a site a gradient or an asymmetry that the structure's symmetry forbids. Where it makes a site's atoms differ, the largest is given. An NQR line leaves out the hyperfine field of that order, which would split it.", "The remaining notes are on the crystal's structure and ground state.", "r²SCAN puts the magnetic metals Cr, Fe and Co too low in energy beside many of their compounds, so one that has been made can seem unstable, most of all where that element is among its competing phases.", "r²SCAN can give a metal moments that are too large, or that the real one lacks, and can choose the wrong order."], "caution": "Some of these results are doubtful; see the notes after them.", "values": {"sites": {"Y1": {"Vzz_1e21_V_per_m2": null}, "Y2": {"Vzz_1e21_V_per_m2": null}, "Fe": {"Vzz_1e21_V_per_m2": -1.59, "asymmetry": 0.0}, "Pd1": {"Vzz_1e21_V_per_m2": -10.9, "asymmetry": 0.0, "Vzz_axis": "along c", "isotope": "105Pd", "quadrupole_coupling_size_MHz": 173, "highest_NQR_line_MHz": 52.0}, "Pd2": {"Vzz_1e21_V_per_m2": -2.14, "asymmetry": 0.0, "Vzz_axis": "along c", "isotope": "105Pd", "quadrupole_coupling_size_MHz": 34.2, "highest_NQR_line_MHz": 10.3}, "Pd3": {"Vzz_1e21_V_per_m2": -10.8, "asymmetry": 0.0, "Vzz_axis": "along c", "isotope": "105Pd", "quadrupole_coupling_size_MHz": 173, "highest_NQR_line_MHz": 51.8}, "Pd4": {"Vzz_1e21_V_per_m2": -10.3, "asymmetry": 0.18, "Vzz_axis": "at right angles to c", "isotope": "105Pd", "quadrupole_coupling_size_MHz": 165, "highest_NQR_line_MHz": 49.1}, "Pd5": {"Vzz_1e21_V_per_m2": -6.2, "asymmetry": 0.01, "Vzz_axis": "at right angles to c", "isotope": "105Pd", "quadrupole_coupling_size_MHz": 99.0, "highest_NQR_line_MHz": 29.7}}}, "structure": {"cell": {"a": 4.056, "c": 16.033}, "sites": [["Y", "1a", 0, 0, 0], ["Y", "2g", 0, 0, 0.2578], ["Fe", "1b", 0, 0, 0.5], ["Pd", "1c", 0.5, 0.5, 0], ["Pd", "1d", 0.5, 0.5, 0.5], ["Pd", "2h", 0.5, 0.5, 0.2581], ["Pd", "4i", 0, 0.5, 0.1291], ["Pd", "4i", 0, 0.5, 0.3885]], "relaxed_in": "r²SCAN", "starting_structure": "a calculated one from the Alexandria database"}, "ground_state": {"method": "r²SCAN", "program": "our DFT code", "energy_above_hull_meV_per_atom": 19, "magnetic_order": "antiferromagnetic", "kind_of_order_is_decided_in_this_method": false}, "notes_on_the_results": {"notes": ["In 10²¹ V/m², Vzz comes out as under 0.005 in size at Y1 and +0.03 (asymmetry 0.00) at Y2. That isn't given as a value, since it changes much with the k-points.", "By Löwdin's projections, Pd1's d orbitals hold 9.38 electrons, and dxy + dx²−y² − (dxz + dyz)/2 − dz² is −0.02, with z along the axis of Vzz; Pd3's d orbitals hold 9.37 electrons, and dxy + dx²−y² − (dxz + dyz)/2 − dz² is −0.02, with z along the axis of Vzz; Pd4's d orbitals hold 9.39 electrons, and dxy + dx²−y² − (dxz + dyz)/2 − dz² is −0.02, with z along the axis of Vzz. These counts move charge from anions to cations, so they compare only between sites with like neighbours, and to about 0.03 electron. A positive imbalance makes Vzz more positive, but uneven p orbitals, which aren't counted, often outweigh it.", "The gradient at Pd1, Pd2, Pd3, Pd4 and Pd5 is what is left of large parts that cancel. In our repeats of gradients over 0.3 × 10²¹ V/m² that passed our other checks, our DFT code's and VASP's sizes differed by over a quarter at 3 of 36 sites of Pd and 12 of 55 of Pt.", "At Fe, a coarser mesh of k-points may change the gradient by up to a quarter, or by 0.04 × 10²¹ V/m² where it is small.", "The remaining notes are on the crystal's structure and ground state.", "The magnetic order is undecided, since the lowest states are too close to rank with confidence."]}, "run_times": {"this_property": ["Our DFT code, r²SCAN single point with electric field gradients, 2 runs (32 atoms, spin-polarised): 59 s (98 k-points) and 79 s (196 k-points) on 16 vCPUs (AMD EPYC).", "Our DFT code, r²SCAN single point (32 atoms, 512 k-points, spin-polarised): 5.9 min on 16 vCPUs (Intel Xeon).", "Together these used 2.2 vCPU-hours."]}}